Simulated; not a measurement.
{"step": "Co(CO)3(NO)* → Co(CO)2(NO)* + CO*", "covered_by": "I*, 6 in the cell, or 5.4 a nm²", "face": "CoSi₂(111)", "about": "Part of a network of reactions for the thermal atomic layer deposition of CoSi2 on itself. The slab was cut from the crystal at rev-vdW-DF2's lattice (a = 5.349 Å), and is 10.7 Å thick, with its lowest 50% of atoms held and Si outermost. In rev-vdW-DF2 it had the lowest surface energy of 18 endings of 9 low-index faces that aren't polar, each in its smallest cell, at chemical potentials midway between those of the film's equilibria with its two neighbouring solids. In rev-vdW-DF2's tests of this slab with Cl, CO and an adatom, a finer k-mesh than the energies' moved an energy of adsorption by up to 0.02 eV (1.6%), a wider cell (where the site was the same) by 0.01 eV (1.2%), and more held layers by 0.09 eV (7.5%), where the percentages are of those energies' mean size.", "method": "Plane-wave PAW DFT in our DFT code. rev-vdW-DF2 made the structures and vibrations, from starts that learned potentials proposed, and r²SCAN+rVV10, optB88-vdW and RPBE are single points on those structures. optB88-vdW is close kin to rev-vdW-DF2, so their agreement shows little. RPBE has no dispersion, so it binds large fragments too weakly, to the slab and to each other. A star marks what is adsorbed. Energies are electronic, with no zero-point energy unless they say so. PET-MAD ran with D3 dispersion. The slab is Co36Si72, with its lowest 54 atoms held, in a cell of 1.12 nm² by 30 Å, with a dipole correction. Its k-mesh is 2×2 shifted for structures and 3×3 shifted for energies, which are extrapolated from a Gaussian smearing of 0.2 eV. Each energy had a search for lower electronic states. rev-vdW-DF2's also tested for a magnet, and the other methods have spin only where it found one. In a bond or a structure the slab's atoms are marked (s) and the layer's (l), and z is from the slab's highest atom under the layer alone. Atoms count as bonded within 1.22 times the sum of their covalent radii plus 0.1 Å, and hollows of different stacking aren't told apart. Wavenumbers are with the slab held still, so by the reduced mass the stretch of a bond to one of its atoms is too low, by up to about half where that atom is much the lighter. The layer is held still too, so the stretch of a heavy atom's bond to one of its light atoms can be several times too low. The layer's copies are spectators, and whatever the equation names is added to them. Every structure has that same count, which stay whole on the slab but are arranged anew, and its energy is taken against the layer alone, as its own search arranged it, which needn't be the lowest way. What is added can squeeze the spectators into the rest of a small cell, which can cost more than on a wide face at this coverage. Only a metal atom that is added, bare or in a complex, may bond to spectators, and not if one of its ligands is their like. Any other bond to one counts as another species, and so as another step. Whether such a layer would form, or last at a process's temperature, isn't tested here. Each reactant and product is at its lowest found, in a cell of its own with the whole layer. But Co(CO)3(NO)* was sought by landing the free molecule, so a lower form may lie behind a barrier. A path may pass through such a form, and the values still count from the given one.", "the_layer_alone_in_rev-vdW-DF2": {"copies_by_their_bonds": {"I to 1 Co and 1 Si": 6}}, "search": "The learned potential PET-MAD began 18 scans and 40 guesses with the bonds half made, tried tops in 80 further arrangements of the spectators, and refined the lowest. DFT tried 2 of its lowest paths, and a lower one may exist. Moves between sites, of the spectators too, are taken to be faster than the step.", "known_errors": ["Against 15 barriers of small molecules on Ru, Rh, Ir and NiAl, derived from measurements (three are those of functionals that match molecular beams, one of them RPBE), the mean absolute error was 0.41 eV (46% of the mean size) in rev-vdW-DF2, 0.50 (55%) in r²SCAN+rVV10, 0.35 (39%) in optB88-vdW and 0.16 (18%) in RPBE. On average rev-vdW-DF2 put the 7 from the gas 0.56 eV (77%) too low, the 5 splittings on the surface 0.29 eV (31%) too low and the 3 recombinations 0.28 eV (22%) too high. In rev-vdW-DF2, 29 differences between them of over 0.2 eV (0.87 on average) were 58% off, and 86% had the right sign. So rev-vdW-DF2 missed our pass mark (0.2 eV and 25%, with differences under 50% off and 85% right in sign). RPBE met it. Trends between faces are barely tested. No measured case had a halogen, a precursor or a large ligand, or was on Mo or a silicide.", "In all 26 whole reactions that were checked against tabulated enthalpies (of metal halides, carbonyls and RuO₄), all four methods put the way from the gaseous precursor to the film too far uphill, by a mean 1.6 to 1.9 eV a molecule (47% to 57% of the mean size). Their spread doesn't show this error, and how it's shared among the steps is unknown.", "That check is of clean faces. Among spectators only two values were checked, water's binding among O on Ru and CO's barrier to burning among O on Rh (with 0.44 of a layer, against the measured 0.5), and the mean absolute error was 0.18 eV (20% of the mean size) in rev-vdW-DF2, 0.33 (37%) in r²SCAN+rVV10, 0.18 (21%) in optB88-vdW and 0.27 (30%) in RPBE. These are too few for a pass.", "A lower arrangement may exist. A fragment that is no step's reactant has seldom had such a start.", "Of 161 random states and tops on covered faces, a search twice as long from another seed found one lower by over 0.1 eV for 29 (18%), by 1.12 eV at most, and only a higher one for 25. It found one for 1 of the 2 that had none.", "In 14 random cases with no spin in the narrower cells, VASP's r²SCAN+rVV10 gave the saddles' heights over their two ends within 0.008 eV of this program's on average (1.0% of their mean size), and 0.04 eV at worst."], "outcome": "The top is a saddle that was converged on DFT's forces, with a negative curvature along its mode. DFT relaxations from its two sides gave the structures before and after it. Those could stop at 0.05 eV/Å, so either may be a shelf and no true minimum. It's the highest point of a path of several stages, not all of which DFT followed.", "top_above_the_reactants_eV": {"covered": {"rev-vdW-DF2": 0.72, "r²SCAN+rVV10": 0.65, "optB88-vdW": 0.83, "RPBE": 2.19, "range": "1.54 eV, 140% of their mean size (0.18 eV without RPBE)"}, "clean": {"rev-vdW-DF2": 0.59, "r²SCAN+rVV10": 0.56, "optB88-vdW": 0.63, "RPBE": 0.92}}, "top_above_the_free_molecule_eV": {"covered": {"rev-vdW-DF2": 0.42, "r²SCAN+rVV10": 0.22, "optB88-vdW": 0.38, "RPBE": 2.62, "range": "2.40 eV, 264% of their mean size (0.20 eV without RPBE)", "signs": "agree"}, "clean": {"rev-vdW-DF2": 0.2, "r²SCAN+rVV10": 0.09, "optB88-vdW": 0.11, "RPBE": 1.13}}, "rise_of_the_top_from_the_clean_face_eV": {"rev-vdW-DF2": 0.22, "r²SCAN+rVV10": 0.13, "optB88-vdW": 0.27, "RPBE": 1.48, "range": "1.35 eV, 257% of their mean size (0.14 eV without RPBE)", "signs": "agree"}, "rates": {"about": "By transition-state theory, at kT/h over the highest in free energy of the top and the two sides, with no tunnelling, diffusion or count of equivalent paths. Where two fragments meet, a constant is per site, and is to be multiplied by both coverages. The adsorbate's atoms vibrate harmonically on a rigid slab, with imaginary modes and those under 50 cm⁻¹ raised to that, which understates the entropy of what is loosely bound. They leave out the layer's own vibrations and the entropy of its arrangements. The products apart have no energy here, so no rise to them is counted.", "°C": [200, 300, 400], "forward": {"rev-vdW-DF2_zero_point_change_to_the_top_eV": -0.07, "rev-vdW-DF2_prefactor_over_the_top_at_300_°C_per_s": "7.3e+09", "log10_rate_constant_per_s": {"rev-vdW-DF2": [3.0, 4.2, 5.0], "r²SCAN+rVV10": [3.8, 4.8, 5.6], "optB88-vdW": [1.8, 3.2, 4.2], "RPBE": [-12.7, -8.8, -6.0], "range": [16.5, 13.6, 11.6], "range_without_RPBE": [2.0, 1.6, 1.4]}}, "from_the_gas": {"about": "Of an ideal gas that is trapped at every collision, and then either leaves or takes this step, on 15 sites a nm². It assumes a free way to where the path begins, which may be a ready hole in the layer, so the real chance may be orders of magnitude lower.", "collisions_per_site_and_s_at_10_Pa": [6100.0, 5600.0, 5100.0], "log10_chance_per_collision_if_the_way_in_is_free": {"rev-vdW-DF2": [-11.1, -10.3, -9.6], "r²SCAN+rVV10": [-9.0, -8.5, -8.2], "optB88-vdW": [-10.7, -9.9, -9.4], "RPBE": [-34.5, -29.6, -26.1], "range": [25.5, 21.1, 17.9], "range_without_RPBE": [2.1, 1.8, 1.4]}}}, "in_rev-vdW-DF2": {"apart": {"Co(CO)3(NO)*": "it lies clear of the slab"}, "along_the_path": {"before": {"eV_against_the_top_on_the_structures_mesh": -0.18, "parting_Co1–C2_Å": 1.83, "bonded": "Co to 1 Co and 2 Si; C to 1 Si (×2); N to 1 Si"}, "top": {"eV_against_the_top_on_the_structures_mesh": 0.0, "parting_Co1–C2_Å": 2.06, "bonded": "Co to 1 Co and 2 Si; C to 1 Si (×2); N to 1 Si"}, "after": {"eV_against_the_top_on_the_structures_mesh": -0.98, "parting_Co1–C2_Å": 3.57, "bonded": "Co to 1 Co and 3 Si; C to 1 Co; N to 1 Si"}}, "at_the_top": {"bonds_to_the_slab_Å": {"Co1–Si(s)": [2.44, 2.68], "Co1–Co(s)": [2.62], "C2–Si(s)": [1.94], "C6–Si(s)": [2.02], "N8–Si(s)": [1.84]}, "own_bonds_Å": {"Co1–C2": 2.06, "C2–O3": 1.2, "Co1–C4": 1.76, "C4–O5": 1.15, "Co1–C6": 1.96, "C6–O7": 1.19, "Co1–N8": 1.82, "N8–O9": 1.23}, "bader_charge_e": -1.95, "bader_charges_e": {"Co1": 0.57, "C2": 0.28, "O3": -1.08, "C4": 1.02, "O5": -1.1, "C6": 0.39, "O7": -1.09, "N8": -0.5, "O9": -0.44}, "work_function_eV": {"the_layer_alone": 4.39, "with_it": 4.96}, "wavenumbers_cm-1": "78i 61 86 90 95 110 123 144 179 242 247 276 302 321 327 368 383 402 431 495 502 550 609 1399 1652 1671 2035", "to_the_nearest_spectators_Å": ["O7–I(l) 3.12", "O7–I(l) 3.27", "N8–I(l) 3.28"], "structure_Å": "Co1 0.00 0.00 1.75; C2 1.38 -1.50 1.48; O3 1.87 -2.09 2.40; C4 0.34 -0.12 3.47; O5 0.57 -0.19 4.59; C6 -0.15 1.94 2.04; O7 -0.30 2.52 3.07; N8 -1.61 -0.83 1.79; O9 -2.25 -1.34 2.71; Co(s) -0.21 0.64 -0.78; Si(s) -2.01 -0.46 0.03; Si(s) 1.63 -0.34 -0.04; Si(s) -0.19 2.70 0.17; I(l) -2.12 4.85 2.08; I(l) 1.75 4.87 2.09; I(l) -3.91 1.48 2.10"}}, "notes": ["On the clean face, the saddle's mode hardly changes the reacting Co–C distance, so it's mainly another motion, such as a turn, a slide or an approach to the slab.", "The two faces' tops are bound in unlike ways, so their difference includes a change of path.", "In RPBE the reactant lies above the free molecule at this structure, so barriers and rates from that state mean little there."], "run_times": ["a search for a fragment's layers with the learned potential PET-MAD (119 atoms): 2,226 s on 16 vCPUs (AMD EPYC).", "anneals by molecular dynamics, and relaxations with a learned potential, and not DFT (114 atoms): 143 s on one shared H100.", "relaxations with a learned potential, and not DFT (114 atoms): 2 s on one shared H100.", "rev-vdW-DF2 relaxation of a slab in our DFT code, 5 runs (114 atoms): 69 to 140 s each on 16 vCPUs (AMD EPYC).", "rev-vdW-DF2 single point on a slab in our DFT code, with a search for lower electronic states, 4 runs (114 to 123 atoms): 70 to 854 s each on 16 vCPUs (AMD EPYC, Intel Xeon).", "a search for a fragment's poses with the learned potential PET-MAD (117 atoms): 1,436 s on 16 vCPUs (AMD EPYC).", "a search for a step's saddles with the learned potential PET-MAD, 2 runs (117 to 123 atoms): 3,910 to 4,466 s each on 16 vCPUs (AMD EPYC, Intel Xeon).", "a search for a fragment's poses among spectators with the learned potential PET-MAD (123 atoms): 790 s on 16 vCPUs (Intel Xeon).", "rev-vdW-DF2 search for a saddle and its ends in our DFT code, with the learned potential PET-MAD choosing the steps (123 atoms): 1,118 s on 16 vCPUs (AMD EPYC).", "r²SCAN+rVV10 single point on a slab in our DFT code, with a search for lower electronic states, 2 runs (114 to 123 atoms): 301 to 398 s each on 16 vCPUs (AMD EPYC, Intel Xeon).", "optB88-vdW single point on a slab in our DFT code, with a search for lower electronic states, 2 runs (114 to 123 atoms): 53 to 56 s each on 16 vCPUs (AMD EPYC).", "RPBE single point on a slab in our DFT code, with a search for lower electronic states, 2 runs (114 to 123 atoms): 71 to 116 s each on 16 vCPUs (AMD EPYC, Intel Xeon).", "rev-vdW-DF2 force constants of an adsorbate by finite differences in our DFT code, 2 runs (123 atoms): 663 to 837 s each on 16 vCPUs (Intel Xeon)."]}